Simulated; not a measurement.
{"formula": "NaV2Br6", "space_group": "C2/m", "property": "optical response and colour of a metal", "method": {"name": "r²SCAN+U+rVV10 (U = 1 eV on V)", "program": "dft", "known_error": "In our tests on 21 metals, its reflectance near 633 nm missed the measured one by 4 percentage points in the median, but by 19 to 28 in copper, TiN and AuAl₂, and in an earlier test by 38 in VN."}, "notes": ["The spectrum is that of independent particles, without local fields or spin–orbit coupling. The free electrons' damping isn't calculated, but taken as 0.1 eV. The transitions between bands are smeared by 0.1 eV, and their lifetimes, which would smooth peaks and dips, are left out.", "A reflectance is a flat surface's at normal incidence, and the colour is that of its mirror reflection in daylight. They and ε are means over polarisations. The film is free-standing and has that mean ε, and the sunlight is AM1.5G. The sphere is far smaller than the wavelength, and a value for a range is a mean over photon energy.", "These are the figures of the magnetic order that is given, and can change much with that order. The plasma energy and colour can be far off if the moments are false.", "The lowest plasmon is taken as the first energy at which ε₁ rises through zero with an ε₂ under 2, or under 5 if that zero is sharp. The strongest peak of energy loss can lie far higher.", "The remaining notes are on the crystal's structure and ground state.", "r²SCAN+U+rVV10 can choose the wrong magnetic order, or give one to a crystal that really has none.", "With a U, an order of the d orbitals can distort a crystal far more than it really does."], "caution": "The crystal's structure or ground state is in some doubt; see the notes after the results.", "structure": {"cell": {"a": 6.588, "b": 11.518, "c": 6.359, "beta": 90.18}, "sites": [["Na", "2a", 0, 0, 0], ["V", "4h", 0, 0.3343, 0.5], ["Br", "4i", 0.3624, 0, 0.2667], ["Br", "8j", 0.179, 0.179, 0.7314]], "relaxed_in": "r²SCAN+U+rVV10 (U = 1 eV on V)", "starting_structure": "a calculated one from the Alexandria database"}, "values": {"unscreened_plasma_energy_of_free_electrons_eV": 0.42, "least_unscreened_plasma_energy_over_polarisations_eV": 0.22, "polarisation_of_plasmon_and_onset": "in the direction in which the crystal conducts best", "lowest_plasmon_eV": 0.55, "interband_onset_eV": null, "width_of_clear_window_above_plasmon_eV": 3.62, "reflectance_percent": {"450 nm": 13, "550 nm": 12, "633 nm": 11, "650 nm": 12}, "permittivity_at_633_nm": {"ε1": 4.0, "ε2": 0.55}, "interband_ε2": {"0.5 eV": 0.5, "0.75 eV": 0.83, "1 eV": 0.37, "1.25 eV": 0.04, "1.5 eV": 0.03, "2 eV": 0.42, "3 eV": 0.48, "5 eV": 3.4}, "colour_CIELAB": {"L*": 41, "a*": -1, "b*": -2, "C*": 2}, "sunlight_absorbed_by_an_opaque_piece_percent": 88, "daylight_through_a_10_nm_film_percent": 93, "width_of_hyperbolic_range_eV": 0.19, "absorption_of_a_small_sphere_in_water_um2_per_um3": {"400 to 700 nm": 1.8, "700 to 1350 nm": 0.42}, "mean_interband_ε2_from_800_to_2500_nm": 0.34}, "ground_state": {"method": "r²SCAN+U+rVV10", "program": "dft", "energy_above_hull_meV_per_atom": 23, "magnetic_order": "ferromagnetic", "kind_of_order_is_decided_in_this_method": false}, "notes_on_the_results": {"notes": ["The free electrons' plasma energy is 0.42 eV (0.6 along b, 0.4 at 12° from a and 0.2 at 12° from c). The plasmon is given for light polarised in the direction in which the crystal conducts best. With the transitions between bands, the lowest plasmon lies at 0.55 eV, where that polarisation's ε₁ rises through zero and ε₂, with the free electrons' part, is 0.38.", "Up to 8 eV, the mean ε₂ of the transitions between bands has local peaks of 0.70 at 1.9 eV, 0.65 at 3.3 eV and 4.7 at 5.3 eV. For light polarised in the direction in which the crystal conducts best, the ε₂ of the transitions between bands is already over 1 at 0.3 eV, the lowest energy that is looked at, so no onset is given. But it falls under 1 higher up. Counting only energies below 5 eV, it stays there longest from 0.47 eV, and that stretch ends at 4.18 eV. It stays under 1 from the plasmon up to 4.18 eV, which is a clear window of 3.62 eV.", "Between 0.5 and 5 eV, a small sphere of it in water absorbs with its most prominent peak at 3.32 eV, where its cross-section for each volume is 3.4 μm² per μm³ and ε is 4.7 + 0.84i for the polarisation that absorbs most. By 5 eV that cross-section has risen further, to 18. The sphere's plasmon needs ε₁ near −3.5 and a small ε₂.", "From 0.34 eV to 0.53 eV the crystal is hyperbolic: ε₁ is negative for one polarisation and positive for another, and in both larger in size than ε₂. The loss matters least at 0.48 eV, where ε is −2.1 + 0.88i along b and 3.5 + 0.35i at 11° from c. Its lower end is set by the positive ε₁, and just beyond it ε is 2.1 + 2.3i at 14° from c. Its upper end is set by the negative ε₁, and just beyond it ε is −0.30 + 0.42i along b.", "The remaining notes are on the crystal's structure and ground state.", "The crystal's structure is within 0.1 Å of space group P-31m.", "The crystal's relaxation began in space group P-31m with 9 atoms in the primitive cell, and didn't keep that symmetry.", "The magnetic order is undecided, since the lowest states are too close to rank with confidence.", "The crystal comes out as a metal with its U, which suits insulators: a U favours moments, and an order of charges or orbitals that would open a gap can be missed."]}, "run_times": {"this_property": ["r²SCAN+U+rVV10 single point with independent-particle optics (9 atoms, 432 k-points, 119 bands, k·p interpolation between the k-points, spin-polarised): 2.8 min on 16 vCPUs (Intel Xeon)."]}}